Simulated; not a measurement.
{"formula": "RbK3Tl4Br8", "space_group": "R-3m", "property": "refractive index and optical absorption", "method": {"name": "r²SCAN+rVV10 by independent particles, moved to HSE06's gap, without excitons, local fields, phonons or spin–orbit coupling", "program": "dft", "known_error": "In our tests on 54 crystals with direct gaps over 1.2 eV, it missed the refractive index measured below the gap by 3% on average, while Abbe numbers were about a quarter too high, and absorption near the edge was often only half the measured."}, "notes": ["If p, d or f levels of Tl form a band edge, spin–orbit coupling mixes them, which can brighten a weak or forbidden transition, though not one that parity forbids, and can shrink the spread between polarisations.", "The onsets share the error of HSE06's gap. In our tests on ten halides of Tl or Pb, HSE06 without spin–orbit coupling missed the measured gap by 0.3 eV on average, either way.", "In our tests on five halides of Tl or Pb, HSE06's gap with the coupling was 0.4 to 1.0 eV narrower than the measured one.", "Coordinates of k are in the reciprocal axes of the conventional cell.", "The remaining notes are on the crystal's structure and ground state.", "Without spin–orbit coupling, the gap in r²SCAN+rVV10 of a halide of Tl or Pb is typically about 10% too narrow.", "With spin–orbit coupling a gap in r²SCAN+rVV10 is usually too narrow, so it needn't be nearer the real one than the gap without."], "caution": "Some of these results are doubtful; see the notes after them.", "values": {"refractive_index_at_long_wavelengths": 1.88, "electronic_permittivity": 3.52, "refractive_index_at_589_nm": 1.94, "refractive_index_at_589_nm_by_polarisation": {"across c": 1.93, "along c": 1.94}, "birefringence_at_long_wavelengths": 0.006, "birefringence_at_589_nm": 0.007, "abbe_number": 21, "onset_of_direct_absorption_at_1_per_μm_eV": 4.27, "onset_above_band_gap_eV": 0.24, "onset_of_direct_absorption_at_10_per_μm_eV": 4.89, "direct_absorption_at_589_nm_per_μm": 0, "efficiency_of_an_ideal_solar_cell_0.5_μm_thick_by_direct_absorption_percent": 0.0}, "structure": {"cell": {"a": 9.328, "c": 23.074}, "sites": [["Rb", "3a", 0, 0, 0], ["K", "9e", 0.5, 0, 0], ["Tl", "3b", 0, 0, 0.5], ["Tl", "9d", 0.5, 0, 0.5], ["Br", "6c", 0, 0, 0.2522], ["Br", "18h", 0.1638, 0.8362, 0.5842]], "relaxed_in": "r²SCAN+rVV10", "starting_structure": "a calculated one from the Alexandria database"}, "ground_state": {"method": "r²SCAN+rVV10", "program": "dft", "energy_above_hull_meV_per_atom": 22, "magnetic_order": "none"}, "notes_on_the_results": {"notes": ["Every transition is moved up by 0.51 eV, which makes the least direct gap 4.03 eV, as in HSE06. That is also its band gap. The calculated cell is nearly 4 copies of a smaller one, whose bands it folds together, so the least direct gap here may be an indirect gap of that smaller cell.", "The transition across r²SCAN+rVV10's least direct gap, at the zone-boundary point k = (0, 0, 1.5) in this cell's folded zone, is weak: its Kane energy 2|p|²/m is 0.82 eV, as a mean over polarisations (0.00 across c and 2.5 along c). The first transition at that point whose mean Kane energy is 1 eV or more lies 0.97 eV higher.", "Some polarisation reaches 1 per μm at 4.09 eV, and at 4.67 eV all of them do, a spread of 0.58 eV. By axis, it is first reached at 4.67 eV across c and 4.09 eV along c.", "Up to 11 eV, the mean ε₂, smoothed by 0.1 eV, has peaks of 7.2 at 6.4 eV, 5.9 at 7.4 eV and 3.3 at 8.9 eV.", "Spin–orbit coupling, which is left out, narrows the band gap by 0.21 eV, and may move the onsets by as much."]}, "run_times": {"this_property": ["HSE06 single point with band energies (16 atoms, 2×2×2 k-mesh, bands at 1 k-point): 8 s on 16 vCPUs (AMD EPYC).", "r²SCAN+rVV10 single point with independent-particle optics (16 atoms, 3×3×3 k-mesh, 170 bands, k·p interpolation between the k-points): 2.3 min on 4 vCPUs (Intel Xeon).", "r²SCAN+rVV10 single point with independent-particle optics (16 atoms, 3×3×3 k-mesh, 1 k-point for the optics, 46 empty bands): 20 s on 4 vCPUs (AMD EPYC).", "Together these used 13 vCPU-minutes."]}}